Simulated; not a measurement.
{"formula": "TiVGeC", "space_group": "P6_3mc", "property": "electric field gradients and quadrupole couplings", "method": {"name": "r²SCAN", "program": "dft", "known_error": "In our tests on 74 crystals, none a known magnet or with a U, 83 quadrupole couplings lay typically 10% from the measured ones, but small ones can be far off, and in four salts with nearly degenerate d orbitals Fe's Mössbauer splittings were mostly 1.6 to 3 times too large."}, "notes": ["The gradients are for atoms at rest. Vzz is the tensor's principal value of largest size. A coupling is the size of eQVzz/h, for the isotope's tabulated quadrupole moment Q (Stone, IAEA, INDC(NDS)-0833, 2021).", "The gradients are those of the magnetic state, whose order, uneven filling of the orbitals or slight distortion can give a site a gradient or an asymmetry that the structure's symmetry forbids. Where it makes a site's atoms differ, the largest is given. An NQR line leaves out the hyperfine field of that order, which would split it."], "caution": "Some of these results are doubtful; see the notes after them.", "values": {"sites": {"Ti": {"Vzz_1e21_V_per_m2": 1.67, "asymmetry": 0.0, "isotope": "49Ti", "quadrupole_coupling_size_MHz": 9.97, "highest_NQR_line_MHz": 2.14}, "V": {"Vzz_1e21_V_per_m2": -0.3, "asymmetry": 0.0, "Vzz_axis": "along c", "isotope": "51V", "quadrupole_coupling_size_MHz": 0.376, "highest_NQR_line_MHz": 0.081}, "Ge": {"Vzz_1e21_V_per_m2": -19.7, "asymmetry": 0.0, "isotope": "73Ge", "quadrupole_coupling_size_MHz": 93.1, "highest_NQR_line_MHz": 15.5}, "C": {"Vzz_1e21_V_per_m2": 0.03}}}, "structure": {"cell": {"a": 3.031, "c": 12.557}, "sites": [["Ti", "2b", "1/3", "2/3", 0], ["V", "2b", "1/3", "2/3", 0.3216], ["Ge", "2b", "1/3", "2/3", 0.6657], ["C", "2a", 0, 0, 0.4064]], "relaxed_in": "r²SCAN", "starting_structure": "a calculated one from the Open Quantum Materials Database"}, "ground_state": {"method": "r²SCAN", "program": "dft", "energy_above_hull_meV_per_atom": 11, "magnetic_order": "ferromagnetic", "kind_of_order_is_decided_in_this_method": false}, "notes_on_the_results": {"notes": ["By Löwdin's projections, V's d orbitals hold 3.89 electrons, and dxy + dx²−y² − (dxz + dyz)/2 − dz² is −0.07, with z along the axis of Vzz. These counts move charge from anions to cations, so they compare only between sites with like neighbours, and to about 0.03 electron. A positive imbalance makes Vzz more positive, but uneven p orbitals, which aren't counted, often outweigh it.", "At Ti, Ge and C, a coarser mesh of k-points may change the gradient by up to a quarter, or by 0.04 × 10²¹ V/m² where it is small.", "At C the asymmetry comes out as 0.00. Only Vzz is given as a value, and it shows only that the gradient is near zero, since in a metal so small a one may be mostly the k-mesh's noise.", "The remaining notes are on the crystal's structure and ground state.", "The magnetic order is undecided, since the lowest states are too close to rank with confidence. DFT often gives a metal weak moments that the real one lacks, so this one's may not be real."]}, "run_times": {"this_property": ["r²SCAN single point with electric field gradients, 2 runs (8 atoms, spin-polarised): 30 s (2,205 k-points) and 65 s (5,103 k-points) on 16 vCPUs (AMD EPYC).", "r²SCAN single point (8 atoms, 1,024 k-points, spin-polarised): 51 s on 4 vCPUs (Intel Xeon).", "Together these used 29 vCPU-minutes."]}}